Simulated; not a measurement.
{"material": "amorphous SiO₂/largely crystalline HfO₂ with an oxide layer of 50% Lu and 50% Mg", "family": "dipole layers between amorphous silica and largely crystalline hafnia", "design": {"dopant": "Mg", "codopant": "Lu", "share": 50}, "added_cations_1e14_per_cm2": {"Lu": 3.63, "Mg": 3.63}, "method": "Learned potentials made this structure. NEP89 quenched the two films, and PET-MAD relaxed them, and then, with every mass set to 25 u, melted the middle of the stack at 5000 K, held it at 3200 K for 4.5 ps, cooled it to 1400 K in 9 ps and then to 100 K, and relaxed it. r²SCAN at 500 eV (PAW, Γ point, dipole correction) then relaxed it for up to 12 steps, towards 0.12 eV/Å. Atoms tagged 0 stayed where the potentials put them, and those tagged 2 moved as one body. The undoped stacks' and crystalline oxides' values were calculated beforehand in the DFT code, with the same PAW files. A threshold shift is the vacuum step of a blank, which is the same stack with a layer of HfO₂, less this stack's.", "check_against_measurements": "This method missed its check: for six elements, differences between mean shifts were 0.32 V off, where 0.25 was allowed and predicting no change gives 0.44. That supports a large change's direction, and not its size. The other quantities are unchecked. No measured shift was compared for Lu.", "limits": "There is no silicon channel, gate metal or fixed charge, and the layer was put at the interface by hand. The potentials have no explicit long-range electrostatics. PET-MAD's energies favour large dipoles more than r²SCAN's do, so it probably exaggerates differences between layers. The slab's free faces can set its gap. The melt's height is fixed by an assumed volume for each oxide, which the added thickness mostly repeats.", "note": "This is one small glass. Its step scatters from glass to glass by 0.6 to 1.2 V, depending on the layer, so only the mean of many is a prediction. A state's shares are as the DFT code divides it among the atoms, and another division would give other shares.", "zero_of_the_shifts": "The blank only adds HfO₂ to HfO₂, which should shift nothing, yet its vacuum step lies 0.26 ± 0.05 V from that of the stack with no layer, for an unknown cause. So the zero of these shifts is unsure by about that much, and those from the blank were mostly more negative than the measured ones.", "threshold_shift_of_all_cells_V": {"mean": -0.289, "standard_error": 0.077, "cells": 128, "mean_from_the_stack_with_no_layer": -0.025}, "r2SCAN": {"vacuum_step_hafnia_less_silica_eV": 0.138, "slab_gap_eV": 2.958, "highest_filled_state_shares": {"O": 0.92, "Si": 0.01, "Hf": 0.03, "Mg": 0.0, "Lu": 0.04}, "lowest_empty_state_shares": {"O": 0.57, "Si": 0.41, "Hf": 0.0, "Mg": 0.01, "Lu": 0.0}, "threshold_shift_V": -2.141, "largest_force_left_eV_per_angstrom": 0.06, "dopants": {"Lu": {"effective_coordination_number": 5.72, "oxygen_bond_angstrom": 2.249, "share_of_its_oxygens_on_Si": 0.76, "share_of_its_oxygens_on_Hf": 0.43}, "Mg": {"effective_coordination_number": 3.41, "oxygen_bond_angstrom": 1.991, "share_of_its_oxygens_on_Si": 0.87, "share_of_its_oxygens_on_Hf": 0.13}}, "Si_O_Si_bridges": 39, "oxygens_on_one_Si": 19, "O_O_bonds": 0}, "structure_from_the_learned_potentials": {"cell_angstrom": [10.5, 10.5, 29.0], "elements": "O O Si O Si Si Si O O O O Si O O O O O O O Si O Si O Si O Si Si O O Si O Si O O O O O Si O O Si O Si Si O O Si O O O O Si Si O O O Si O Si O O O O O O O O Si O Si Si O Hf O O Hf O Hf O O Hf O Hf O O O O O Hf Hf O O Hf O O O O Hf O O Hf O O O O O O O Hf Hf O O O O Hf O Hf O Hf Hf O O Hf Hf Hf O O Hf O O Hf O Hf O O O O Hf O Hf O O O O O Mg Lu O O O Lu Lu O O O Mg Mg Mg O O O Lu", "tags": "011100011011011010010101011011011011110001000101111110110001100010011101221111111222212112211211212112111122122121222221122211212222211122112121111111111111111111", "positions_angstrom": [[1.367, 3.552, 9.095], [1.114, 4.448, 11.485], [7.121, 4.246, 9.46], [7.296, 6.661, 12.157], [2.68, 0.043, 7.3], [1.785, 3.06, 7.599], [7.221, 2.867, 5.984], [5.319, 1.329, 15.942], [8.909, 0.446, 10.53], [1.906, 1.447, 7.532], [5.982, 0.65, 10.675], [5.2, 9.822, 11.432], [5.672, 4.278, 8.687], [8.826, 8.583, 13.261], [6.476, 9.086, 12.079], [3.459, 10.0, 8.646], [1.177, 2.622, 15.671], [0.466, 3.497, 6.674], [2.461, 7.602, 8.626], [2.412, 3.344, 16.47], [6.526, 1.433, 5.583], [0.048, 8.218, 13.262], [8.234, 2.994, 7.336], [7.412, 0.813, 9.842], [9.153, 5.465, 6.606], [7.814, 8.144, 12.059], [4.375, 2.033, 14.796], [6.089, 9.77, 6.817], [7.459, 2.466, 9.639], [4.392, 7.685, 16.558], [8.081, 5.749, 8.924], [9.809, 9.488, 10.495], [0.98, 1.792, 11.277], [5.876, 3.805, 6.197], [5.287, 2.358, 13.564], [1.541, 8.867, 13.658], [6.734, 4.471, 11.007], [1.745, 3.139, 10.684], [10.291, 7.312, 7.919], [7.688, 7.738, 7.394], [4.943, 3.433, 7.507], [8.673, 3.49, 15.541], [8.811, 6.591, 7.727], [9.366, 3.856, 6.454], [3.839, 0.305, 6.152], [4.155, 8.717, 10.739], [5.399, 0.698, 6.549], [3.303, 2.899, 10.887], [9.845, 4.628, 13.494], [8.696, 8.324, 10.67], [10.354, 7.6, 14.834], [0.658, 5.344, 12.736], [6.431, 5.312, 12.415], [5.242, 8.067, 8.607], [7.231, 4.532, 13.58], [0.522, 0.885, 13.849], [3.756, 8.474, 9.178], [8.5, 3.417, 5.064], [6.584, 8.789, 7.984], [2.982, 1.132, 14.462], [0.223, 6.87, 12.304], [1.533, 9.385, 7.003], [3.312, 3.668, 7.297], [7.314, 9.8, 9.033], [5.347, 6.439, 16.906], [0.505, 9.265, 9.396], [5.182, 1.82, 7.739], [8.548, 3.691, 13.931], [4.172, 0.207, 12.255], [1.426, 1.123, 15.134], [1.046, 8.33, 8.182], [0.129, 9.609, 11.881], [8.53, 9.757, 22.401], [5.032, 0.693, 23.929], [9.845, 6.498, 19.35], [1.444, 0.48, 18.457], [10.214, 1.562, 18.177], [5.278, 5.565, 18.704], [8.567, 9.262, 20.19], [5.019, 9.607, 20.321], [10.231, 2.926, 19.744], [10.278, 5.625, 22.12], [1.526, 4.506, 22.405], [3.28, 0.369, 22.117], [3.279, 5.617, 22.11], [10.39, 9.494, 18.277], [10.28, 0.374, 22.109], [3.372, 4.811, 18.666], [1.404, 5.672, 18.556], [6.78, 7.093, 23.502], [1.528, 0.691, 23.93], [1.396, 4.295, 20.227], [5.24, 0.309, 17.769], [1.526, 3.134, 23.88], [0.714, 6.913, 17.109], [4.921, 5.501, 12.81], [5.025, 3.135, 23.883], [8.495, 5.409, 18.301], [3.278, 3.091, 21.923], [6.791, 9.634, 18.38], [6.807, 2.784, 19.689], [8.527, 5.945, 23.936], [3.363, 10.253, 18.408], [1.585, 1.818, 19.968], [1.557, 9.666, 20.221], [8.474, 1.597, 19.994], [10.279, 8.348, 21.923], [6.779, 8.346, 21.919], [6.606, 8.356, 19.892], [10.28, 7.095, 23.508], [5.03, 5.944, 23.925], [4.831, 7.161, 19.833], [10.28, 3.098, 21.922], [7.135, 6.624, 19.134], [3.28, 7.09, 23.498], [3.28, 8.343, 21.914], [10.281, 1.842, 23.503], [6.781, 0.374, 22.112], [6.78, 1.84, 23.507], [3.284, 3.06, 19.74], [8.526, 4.158, 20.195], [8.531, 0.692, 23.929], [1.529, 9.757, 22.401], [3.28, 1.84, 23.508], [10.464, 8.246, 19.861], [5.144, 4.16, 20.321], [8.529, 8.387, 23.875], [3.312, 8.543, 19.677], [5.029, 8.385, 23.872], [8.532, 3.133, 23.877], [5.029, 4.502, 22.404], [6.78, 5.621, 22.113], [8.53, 4.509, 22.407], [10.265, 4.302, 18.096], [6.768, 4.202, 18.223], [1.766, 7.176, 19.869], [1.532, 8.385, 23.874], [5.031, 9.756, 22.401], [4.961, 1.844, 19.27], [8.632, 0.189, 18.428], [1.532, 5.944, 23.931], [7.152, 1.575, 17.789], [6.774, 3.095, 21.926], [1.674, 5.42, 13.974], [1.898, 4.832, 16.644], [3.618, 5.605, 14.216], [10.443, 5.394, 15.721], [3.544, 7.326, 15.21], [5.036, 9.158, 16.524], [3.718, 3.422, 15.452], [1.702, 8.291, 15.854], [2.058, 0.124, 12.488], [8.626, 6.358, 16.567], [3.179, 7.748, 17.704], [8.495, 10.251, 16.302], [8.802, 8.257, 15.912], [9.845, 1.332, 12.31], [4.822, 2.164, 11.725], [1.453, 10.491, 16.288], [8.468, 2.183, 13.35], [2.684, 2.369, 17.741], [7.607, 1.568, 15.665]]}, "structure_after_r2SCAN": {"cell_angstrom": [10.5, 10.5, 29.0], "elements": "O O Si O Si Si Si O O O O Si O O O O O O O Si O Si O Si O Si Si O O Si O Si O O O O O Si O O Si O Si Si O O Si O O O O Si Si O O O Si O Si O O O O O O O O Si O Si Si O Hf O O Hf O Hf O O Hf O Hf O O O O O Hf Hf O O Hf O O O O Hf O O Hf O O O O O O O Hf Hf O O O O Hf O Hf O Hf Hf O O Hf Hf Hf O O Hf O O Hf O Hf O O O O Hf O Hf O O O O O Mg Lu O O O Lu Lu O O O Mg Mg Mg O O O Lu", "tags": "011100011011011010010101011011011011110001000101111110110001100010011101221111111222212112211211212112111122122121222221122211212222211122112121111111111111111111", "positions_angstrom": [[1.367, 3.552, 9.095], [1.356, 4.614, 11.43], [7.118, 4.266, 9.48], [7.427, 6.7, 12.07], [2.68, 0.043, 7.3], [1.785, 3.06, 7.599], [7.221, 2.867, 5.984], [5.623, 1.611, 15.841], [8.953, 0.526, 10.441], [1.906, 1.447, 7.532], [6.021, 0.657, 10.639], [5.256, 9.834, 11.435], [5.672, 4.278, 8.687], [8.934, 8.642, 13.237], [6.545, 9.112, 12.072], [3.459, 10.0, 8.646], [1.498, 2.935, 15.623], [0.466, 3.497, 6.674], [2.461, 7.602, 8.626], [2.77, 3.639, 16.394], [6.526, 1.433, 5.583], [0.206, 8.375, 13.21], [8.234, 2.994, 7.336], [7.437, 0.837, 9.811], [9.153, 5.465, 6.606], [7.906, 8.195, 12.055], [4.662, 2.279, 14.686], [6.089, 9.77, 6.817], [7.445, 2.5, 9.622], [4.657, 7.992, 16.481], [8.081, 5.749, 8.924], [9.85, 9.588, 10.497], [1.021, 1.937, 11.272], [5.876, 3.805, 6.197], [5.501, 2.53, 13.39], [1.701, 9.064, 13.546], [6.758, 4.498, 11.025], [1.834, 3.227, 10.668], [10.291, 7.312, 7.919], [7.688, 7.738, 7.394], [4.943, 3.433, 7.507], [9.024, 3.748, 15.486], [8.811, 6.591, 7.727], [9.366, 3.856, 6.454], [3.839, 0.305, 6.152], [4.18, 8.763, 10.731], [5.399, 0.698, 6.549], [3.381, 2.866, 10.788], [10.032, 4.833, 13.355], [8.774, 8.405, 10.669], [10.57, 7.813, 14.78], [0.868, 5.534, 12.66], [6.543, 5.384, 12.433], [5.242, 8.067, 8.607], [7.413, 4.677, 13.596], [0.746, 1.125, 13.871], [3.756, 8.474, 9.178], [8.5, 3.417, 5.064], [6.584, 8.789, 7.984], [3.239, 1.413, 14.387], [0.422, 7.057, 12.214], [1.533, 9.385, 7.003], [3.312, 3.668, 7.297], [7.314, 9.8, 9.033], [5.598, 6.722, 16.797], [0.505, 9.265, 9.396], [5.182, 1.82, 7.739], [8.786, 3.908, 13.892], [4.288, 0.262, 12.271], [1.714, 1.424, 15.1], [1.046, 8.33, 8.182], [0.157, 9.822, 11.881], [8.914, 10.083, 22.33], [5.416, 1.018, 23.857], [10.223, 6.807, 19.306], [1.809, 0.781, 18.402], [10.579, 1.866, 18.117], [5.654, 5.88, 18.611], [8.939, 9.591, 20.115], [5.396, 9.929, 20.245], [10.615, 3.245, 19.67], [10.661, 5.951, 22.048], [1.909, 4.832, 22.334], [3.664, 0.695, 22.045], [3.662, 5.942, 22.039], [10.758, 9.793, 18.206], [10.664, 0.7, 22.037], [3.747, 5.123, 18.598], [1.795, 5.997, 18.48], [7.163, 7.418, 23.43], [1.911, 1.017, 23.858], [1.767, 4.619, 20.145], [5.596, 0.6, 17.705], [1.909, 3.459, 23.808], [1.012, 7.164, 17.024], [5.055, 5.635, 12.851], [5.408, 3.46, 23.812], [8.866, 5.713, 18.282], [3.661, 3.416, 21.852], [7.156, 9.928, 18.302], [7.166, 3.096, 19.624], [8.91, 6.27, 23.864], [3.728, 10.572, 18.355], [1.962, 2.141, 19.893], [1.921, 9.986, 20.155], [8.84, 1.912, 19.916], [10.662, 8.674, 21.851], [7.162, 8.672, 21.847], [6.972, 8.672, 19.827], [10.663, 7.421, 23.436], [5.413, 6.269, 23.853], [5.197, 7.493, 19.714], [10.664, 3.424, 21.85], [7.49, 6.949, 19.038], [3.663, 7.415, 23.426], [3.663, 8.668, 21.843], [10.664, 2.167, 23.432], [7.164, 0.699, 22.04], [7.164, 2.165, 23.435], [3.662, 3.382, 19.672], [8.906, 4.471, 20.125], [8.914, 1.017, 23.858], [1.912, 10.082, 22.329], [3.663, 2.165, 23.436], [10.834, 8.558, 19.8], [5.526, 4.488, 20.244], [8.912, 8.712, 23.803], [3.679, 8.862, 19.61], [5.412, 8.71, 23.801], [8.915, 3.459, 23.805], [5.412, 4.827, 22.333], [7.164, 5.947, 22.042], [8.913, 4.834, 22.335], [10.649, 4.61, 17.999], [7.141, 4.508, 18.159], [2.132, 7.498, 19.797], [1.915, 8.711, 23.802], [5.414, 10.081, 22.329], [5.324, 2.159, 19.209], [9.001, 0.485, 18.378], [1.915, 6.27, 23.859], [7.485, 1.864, 17.729], [7.158, 3.42, 21.854], [1.865, 5.63, 13.91], [2.309, 5.149, 16.54], [3.797, 5.832, 14.287], [10.736, 5.577, 15.698], [3.784, 7.651, 15.137], [5.356, 9.443, 16.471], [4.041, 3.693, 15.329], [1.924, 8.581, 15.785], [2.184, 0.328, 12.443], [8.926, 6.586, 16.512], [3.458, 8.07, 17.632], [8.827, 10.5, 16.23], [9.009, 8.472, 15.844], [9.972, 1.424, 12.358], [4.945, 2.204, 11.622], [1.784, 10.796, 16.247], [8.664, 2.375, 13.363], [3.057, 2.68, 17.663], [7.928, 1.811, 15.625]]}, "run_times": ["melt and quench of 2 cells with the learned potential PET-MAD, 64 runs (162 atoms): 2,270 to 4,951 s each on 4 vCPUs (AMD EPYC, Intel Xeon).", "r²SCAN relaxation, 128 runs (162 atoms): 87 to 965 s each on 16 vCPUs (AMD EPYC, Intel Xeon).", "HSE06 single point, 4 runs (162 atoms): 624 to 1,263 s each on 16 vCPUs (AMD EPYC, Intel Xeon)."]}